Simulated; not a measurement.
{"formula": "U3MnSb5", "space_group": "P6_3/mcm", "property": "electric field gradients and quadrupole couplings", "method": {"name": "r²SCAN", "program": "dft", "known_error": "In our tests on 74 crystals, none a known magnet or with a U, 83 quadrupole couplings lay typically 10% from the measured ones, but small ones can be far off, and in four salts with nearly degenerate d orbitals Fe's Mössbauer splittings were mostly 1.6 to 3 times too large."}, "notes": ["The gradients are for atoms at rest. Vzz is the tensor's principal value of largest size. A coupling is the size of eQVzz/h, for the isotope's tabulated quadrupole moment Q (Stone, IAEA, INDC(NDS)-0833, 2021). A site's number counts its element's sites in the structure's order.", "Spin–orbit coupling is left out, which can move the gradients at and beside U and Sb. In our tests it moved some heavy elements' by next to nothing, and Bi's in Bi₂Se₃ by over half.", "The gradients are those of the magnetic state, whose order, uneven filling of the orbitals or slight distortion can give a site a gradient or an asymmetry that the structure's symmetry forbids. Where it makes a site's atoms differ, the largest is given. An NQR line leaves out the hyperfine field of that order, which would split it.", "The remaining notes are on the crystal's structure and ground state.", "A partly filled 5f shell has several states in r²SCAN, and a calculation can end in one that is up to 0.1 eV per atom above the lowest, with another gap and another ranking of the magnetic orders. In our tests, r²SCAN's volumes for metals with moments on uranium ran from 4% too small to 7% too large.", "DFT can miss strong correlation in the 5f bands of uranium, so the real states at the Fermi level may be quite different.", "r²SCAN can give a metal moments that are too large, or that the real one lacks, and can choose the wrong order."], "caution": "Some of these results are doubtful; see the notes after them.", "structure": {"cell": {"a": 9.31, "c": 6.16}, "sites": [["U", "6g", 0.3855, 0, 0.25], ["Mn", "2b", 0, 0, 0], ["Sb", "4d", "1/3", "2/3", 0], ["Sb", "6g", 0.7396, 0, 0.25]], "relaxed_in": "r²SCAN", "starting_structure": "a calculated one from the Materials Project"}, "values": {"sites": {"U": {"Vzz_1e21_V_per_m2": null}, "Mn": {"Vzz_1e21_V_per_m2": null}, "Sb1": {"Vzz_1e21_V_per_m2": 29.5, "asymmetry": 0.0, "Vzz_axis": "along c (towards a neighbouring Sb)", "isotope": "121Sb", "quadrupole_coupling_size_MHz": 388, "highest_NQR_line_MHz": 116}, "Sb2": {"Vzz_1e21_V_per_m2": -10.3, "asymmetry": 0.22, "Vzz_axis": "at right angles to c (towards a neighbouring U)", "isotope": "121Sb", "quadrupole_coupling_size_MHz": 135, "highest_NQR_line_MHz": 40.0}}}, "ground_state": {"method": "r²SCAN", "program": "dft", "energy_above_hull_meV_per_atom": 0, "magnetic_order": "ferromagnetic"}, "notes_on_the_results": {"notes": ["In 10²¹ V/m², Vzz comes out as +3.21 (asymmetry 0.15) at U. That isn't given as a value, since the f shell may be partly filled, and this calculation can't be relied on for which of its orbitals are filled.", "In 10²¹ V/m², Vzz comes out as +0.08 (asymmetry 0.00) at Mn. That isn't given as a value, since it changes much with the k-points.", "By Löwdin's projections, Sb1's p orbital along the axis of Vzz holds 0.96 electrons, and the two across it 1.21 each on average; Sb2's p orbital along the axis of Vzz holds 1.22 electrons, and the two across it 1.21 each on average. These counts move charge from anions to cations, so they compare only between sites with like neighbours, and to about 0.03 electron. In our tests such counts followed large changes of a gradient, but not always those of about 10%.", "The remaining notes are on the crystal's structure and ground state.", "The ground state's moments on uranium are the spins alone, without the orbital moments that spin–orbit coupling brings. The real moments on uranium, and their order, may be quite different, and in many such metals they vanish.", "Spin–orbit coupling takes the ground state's density of states at the Fermi level from 0.53 to 0.64 per eV per atom."]}, "run_times": {"this_property": ["r²SCAN single point with electric field gradients, 2 runs (18 atoms, spin-polarised): 1.8 min (216 k-points) and 2.9 min (539 k-points) on 16 vCPUs (AMD EPYC).", "r²SCAN single point (18 atoms, 216 k-points, spin-polarised): 2.0 min on 16 vCPUs (AMD EPYC).", "Together these used 1.8 vCPU-hours."]}}